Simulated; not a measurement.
{"formula": "Nd2NiMnO6", "space_group": "P2_1/c", "property": "magnetic ordering temperature, exchange couplings and magnons", "method": {"name": "r²SCAN linear response, with a classical Monte Carlo", "program": "Our DFT code and UppASD 6.0.2"}, "notes": ["The spins are turned slightly, with all the electrons free to relax, and the energy is mapped on E = −Σ J e·e over pairs of unit vectors, so a positive J favours parallel spins.", "The magnons are from linear spin-wave theory without anisotropy.", "The response leaves out the U with which the crystal was relaxed.", "The Curie–Weiss temperature is much rougher than an ordering temperature, and can have the wrong sign where couplings compete.", "A coupling's neighbours are the number of such pairs that an atom of its first site has, on average.", "The remaining notes are on the crystal's structure and ground state.", "Nd is calculated as trivalent, with its 4f electrons held in the core, so their moment and levels are left out. Its PAW file is pslibrary's, regenerated with an added f projector that was set by agreement with VASP.", "In our tests on oxides, the gap in r²SCAN with a U missed measured ones by 0.5 eV on average, and was about as often too wide as too narrow.", "r²SCAN+U can choose the wrong magnetic order, or give one to a crystal that really has none."], "structure": {"cell": {"a": 5.414, "b": 5.501, "c": 9.401, "beta": 125.2}, "sites": [["Nd", "4e", 0.2392, 0.0467, 0.7495], ["Ni", "2a", 0, 0, 0], ["Mn", "2d", 0.5, 0, 0.5], ["O", "4e", 0.1792, 0.2037, 0.4586], ["O", "4e", 0.2549, 0.7202, 0.457], ["O", "4e", 0.3373, 0.0168, 0.2586]], "relaxed_in": "r²SCAN+U (U = 2.4 eV on Ni and 1.7 eV on Mn)", "starting_structure": "a calculated one from the Materials Project"}, "values": {"curie_temperature_without_4f_moments_K": 149, "mean_field_temperature_without_4f_moments_K": 245, "curie_weiss_temperature_without_4f_moments_K": 222, "model_keeps_the_order": true, "magnon_bandwidth_meV": 132, "spin_wave_stiffness_meV_Å2": 61, "exchange_stiffness_pJ_per_m": 1.1, "mean_spins_with_what_they_induce_μB": {"Ni": 1.84, "Mn": 3.16}, "chief_couplings": [{"pair": "Ni–Mn", "distance_Å": 3.84, "neighbours": 2, "J_meV": 13.0}, {"pair": "Ni–Mn", "distance_Å": 3.86, "neighbours": 4, "J_meV": 12.7}, {"pair": "Ni–Ni", "distance_Å": 5.41, "neighbours": 2, "J_meV": -0.8}, {"pair": "Ni–Ni", "distance_Å": 5.44, "neighbours": 8, "J_meV": -0.49}, {"pair": "Ni–Ni", "distance_Å": 7.68, "neighbours": 2, "J_meV": -3.0}, {"pair": "Ni–Ni", "distance_Å": 7.72, "neighbours": 4, "J_meV": -3.1}, {"pair": "Mn–Mn", "distance_Å": 5.44, "neighbours": 8, "J_meV": -0.39}]}, "ground_state": {"method": "r²SCAN+U", "program": "our DFT code", "energy_above_hull_meV_per_atom": 0, "magnetic_order_without_4f_moments": "ferromagnetic"}, "notes_on_the_results": {"notes": ["In this calculation it is an insulator. The 4f spins of Nd are left out, since those electrons are held in the core. So these results are for the other spins alone. In the real crystal the 4f spins couple to those, which can change the order, its temperature and its magnons, most where the other spins' own couplings are weak.", "All of one atom's couplings add up to: Ni +53.4, Mn +72.2 meV. The model fades them out between 7 and 14 Å, and each sum is of the faded ones, though the chief couplings are given whole.", "In the model this order is stable against every small turn, so no spiral, canting or other order lies lower.", "The response is on a k-mesh of 90 points, with a smearing of 0.05 eV.", "With the same couplings, quantum spins that all had one S would have mean-field and Curie–Weiss temperatures (S + 1)/S times as large as these classical ones. But the model's moments differ in size, and if the real spins do too, no such factor holds.", "For Cr, Mn, Fe and Ni, r²SCAN's couplings are usually too strong (judging by Alaei et al., arXiv:2504.15764). Classical spins order too low, which partly hides that in the temperature."]}, "run_times": {"this_property": ["Our DFT code, r²SCAN single point (20 atoms, 72 k-points, spin-polarised, light settings): 10 s on 16 vCPUs (AMD EPYC).", "Our DFT code, r²SCAN single point with exchange couplings (20 atoms, 90 k-points, spin-polarised): 86 s on 16 vCPUs (Intel Xeon).", "UppASD, classical Heisenberg Monte Carlo temperature scan with the model's ground state and spin waves (4 spins and 396 couplings per cell, supercells of some thousands of spins): 2.1 min on 2 vCPUs (Intel Xeon).", "Together these used 30 vCPU-minutes."]}}